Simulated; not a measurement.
{"formula": "Mg2CdSe3", "space_group": "Cc", "property": "point defect", "of": {"defect": "Mg vacancy", "site": ["Mg", "4a", 0, 0.0828, 0]}, "method": {"name": "HSE06 supercell at one k-point, with the atoms held where r²SCAN+rVV10 left them after a search in PBEsol, and corrected for its size", "program": "VASP 6.6.1, with our DFT code for the band gap and the permittivities, and pydefect 0.10.1 for the correction", "known_error": "This sort of defect wasn't checked systematically, but donors' levels deeper than 0.1 eV were 0.3 eV from measured ones on average, and anion vacancies' 0.5 eV; it binds localised holes less deeply than our study in r²SCAN, by up to 2 eV in the widest gaps."}, "notes": ["At a charge of 0 or above, the vacancy's holes can bond the anions around it in many ways. So further starting structures brought those anions together, or moved one towards the empty site. The most promising new structures, if any, were also relaxed in r²SCAN+rVV10, and count where it finds them clearly lower. A still lower one isn't ruled out.", "The remaining notes are on the crystal's structure and ground state.", "The gap in r²SCAN+rVV10 is typically 20 to 30% too narrow, by our tests."], "caution": "Some of these results are doubtful; see the notes after them.", "structure": {"cell": {"a": 7.327, "b": 12.691, "c": 7.33, "beta": 109.48}, "sites": [["Mg", "4a", 0, 0.0828, 0], ["Mg", "4a", 0.0017, 0.2488, 0.5], ["Cd", "4a", 0.0019, 0.415, 0.001], ["Se", "4a", 0.3707, 0.0874, 0.1184], ["Se", "4a", 0.373, 0.2552, 0.6287], ["Se", "4a", 0.385, 0.4168, 0.129]], "relaxed_in": "r²SCAN+rVV10", "starting_structure": "a calculated one from the Alexandria database"}, "values": {"host_band_gap_eV": 2.88, "stable_charges": [2, 0, -2], "further_charges_may_be_stable": true, "transition_levels": [{"charges": "+2/0", "above_valence_band_eV": 0.87, "below_conduction_band_eV": 2.02}, {"charges": "0/-2", "above_valence_band_eV": 1.31, "below_conduction_band_eV": 1.58}]}, "ground_state": {"method": "r²SCAN+rVV10", "program": "our DFT code", "energy_above_hull_meV_per_atom": 17, "magnetic_order": "none"}, "notes_on_the_results": {"notes": ["Charges from +4 to −2 were calculated, in a supercell of 48 atoms whose images lie 11.2 Å apart. There, at one mean-value k-point, away from Γ, VASP relaxed 52 defect structures with PBEsol, and then, with r²SCAN+rVV10, the best at each charge that the defect held. A relaxation stops, often at its first step in the second functional, once it is predicted to gain under 4 meV more in the first or 8 meV in the second, and that gain is counted. One that runs out of steps may have up to 50 meV left. The size correction (after Kumagai and Oba) uses a static permittivity of 7.5. Of two sites it is on the one that is lowest at a charge of −2, by 0.00 eV in PBEsol. Its other charges were started only there, and on another site its levels may differ.", "VASP then ran HSE06 on five of the defect's structures and on the perfect cell, with the atoms held. Those are the states that were stable in r²SCAN or might become so, and the hybrid hasn't tested any other charge. The valence-band top is the perfect cell's highest level, moved by r²SCAN's step from its k-point to the true top, and the gap of 2.9 eV is HSE06's by our DFT code.", "As the Fermi level rises through the gap, the defect's charge goes from +2 to 0, then −2. (+2/0) lies 0.87 eV above the valence-band top and 2.02 eV below the conduction-band bottom. It takes more than one electron at once, and there the charge +1 lies at most 0.87 eV higher (which is what a free hole adds to the charge of 0), so the size of any negative U isn't known. (0/−2) lies 1.31 eV above the valence-band top and 1.58 eV below the conduction-band bottom. It takes more than one electron at once, but there the charge −1 lies 0.01 eV higher, so near that a negative U isn't shown.", "Counting from the valence-band top, the study from r²SCAN+rVV10's energies, in the same gap, has (+2/−1) unsettled at 0.71 eV; (−1/−2) at 1.78 eV. That study's energy at a charge of −1 isn't plain r²SCAN's, whose self-interaction tends to spread a carrier. The trapped hole's energy is taken from its orbital, as calculated in the same structure without that carrier.", "At a charge of −2, its 4 nearest Se (at first 2.56 Å away) move about 0.15 Å inwards. At a charge of 0, its 4 nearest Se (at first 2.56 Å away) move by 0.2 to 0.6 Å inwards, and two Se have formed a bond of 2.43 Å. At a charge of +2, one Se atom nearby moves 3.2 Å, into the empty site, and then has 3 Se at 2.56 to 2.64 Å.", "With self-interaction taken out, the study in r²SCAN traps a hole 1.78 eV from the valence-band top, at a charge of −1. Methods can differ by half an eV or more on such a carrier, even on one structure.", "At a charge of +2 it has in effect become Se on Mg's site beside a vacancy of Se. No barrier to that change was calculated, so a plain vacancy may persist, with other levels. Only the nearest neighbours are listed, so longer bonds may be left out.", "HSE06 often makes so wide a gap too narrow, by a few tenths of an eV or, in the widest, by over 2 eV, so levels may lie further from one edge or both than is given, and one just inside the true gap may be missed."]}, "run_times": {"this_property": ["Our DFT code, r²SCAN single point, 2 runs (12 atoms): 19 s (36 k-points) and 56 s (5×5×5 k-mesh) on 4 vCPUs (Intel Xeon).", "Our DFT code, r²SCAN single point with band energies, 2 runs (12 atoms, 36 k-points): 28 s (bands at 13 k-points) and 73 s (bands at 78 k-points) on 4 vCPUs (Intel Xeon).", "Our DFT code, HSE06 single point with band energies (12 atoms, 36 k-points, bands at 1 k-point): 2.1 min on 16 vCPUs (AMD EPYC).", "Our DFT code, r²SCAN single point with band energies (12 atoms, 4×4×4 k-mesh, bands at 4 k-points): 20 s on 4 vCPUs (AMD EPYC).", "Our DFT code, r²SCAN DFPT Γ-point phonons, permittivity and Born charges with their ground state (12 atoms, 60 k-points, further k-points of its own for the field's response): 1.8 min on 16 vCPUs (AMD EPYC).", "pydefect, finite-size charge corrections, 56 runs: 2 to 4 s each on 4 vCPUs (AMD EPYC), summing to 2.1 min.", "Its runs, timed or not, include those on the perfect crystal, and the semilocal search for the defect's structures."]}}